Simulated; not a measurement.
{"formula": "CsGeI2Br", "space_group": "Cm", "property": "Bader charges", "method": {"name": "r²SCAN+rVV10, with Bader's analysis of the density", "program": "our DFT code", "known_error": "In our tests on over 100 crystals, our DFT code's and VASP's mean charges of an element differed by 0.01 e in the median, and by about 0.3 e at most, in perchlorates, where our DFT code's match a calculation with all the electrons."}, "notes": ["A Bader charge is not an oxidation state: in a salt it's usually smaller, and in an alloy it also counts how the atoms share the space.", "Our own script averages the atoms' charges, and gives any maximum of the density on a bond between two like atoms of a non-metal or metalloid to those atoms.", "The values leave out spin–orbit coupling."], "caution": "The crystal's structure or ground state is in some doubt; see the notes after the results.", "structure": {"cell": {"a": 8.446, "b": 8.316, "c": 5.646, "beta": 91.41}, "sites": [["Cs", "2a", 0, 0, 0], ["Ge", "2a", 0.4758, 0, 0.5437], ["I", "4b", 0.2534, 0.2488, 0.4981], ["Br", "2a", 0.4957, 0, 0.9856]], "relaxed_in": "r²SCAN+rVV10", "starting_structure": "a calculated one, made by putting other elements into a structure from the Materials Project or the Crystallography Open Database and relaxing it with the learned potential PET-OMat"}, "values": {"mean_charges_e": {"Cs": 0.86, "Ge": 0.8, "I": -0.53, "Br": -0.6}, "mean_basin_volumes_Å3": {"Cs": 41.9, "Ge": 18.8, "I": 48.7, "Br": 40.0}}, "ground_state": {"method": "r²SCAN+rVV10", "program": "our DFT code", "energy_above_hull_meV_per_atom": 4, "magnetic_order": "none"}, "notes_on_the_results": {"notes": ["The remaining notes are on the crystal's structure and ground state.", "At its size, the gap in r²SCAN+rVV10 is typically 20 to 40% too narrow, by our tests, and can be under half the real one."]}, "run_times": {"this_property": ["Our DFT code, r²SCAN+rVV10 single point with Bader charges (5 atoms, 200 k-points): 35 s on 4 vCPUs (Intel Xeon)."]}}